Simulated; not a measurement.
{"molecule": "SnEt3Cl", "what": "The cross section and rate for the ionisation of chlorotriethyltin by electrons, with its polarisability, in the gas", "formula": "C6H15ClSn", "ligands": {"Et": "ethyl"}, "about": "Each species is calculated as one molecule in vacuum, in its lowest form found. Molecules are chosen to fill series, and some have never been made.", "series": ["The ions of MEt3Cl, in the gas", "The ions of SnClX3, in the gas", "The ions of SnEt3X, in the gas", "The ions of SnEtₙCl, in the gas", "The ions of SnEt₄₋ₙClₙ, in the gas"], "method": {"structure": "The lowest form found of the neutral, a singlet, from starts that the learned potential OrbMol-v2 proposed. It was relaxed in ωB97X-D3(BJ), in PySCF.", "cross_section": "The binary-encounter-Bethe (BEB) model of Kim and Rudd (Phys. Rev. A 50, 3954), a formula with no fitted constant, on the binding and kinetic energies of Hartree–Fock orbitals from PySCF 2.15.1. Those are in def2-TZVP. The level with the largest share (95%) of the orbital that ωB97X-D3(BJ)'s ion lacks is moved to ωB97M-V's vertical ionisation energy, as is any that lies above that, and the others keep Hartree–Fock's energies, which are often too deep. The rates depend strongly on those levels, so they're rougher than the peak. It's the total over all the ions that a collision gives, but leaves out excitation followed by autoionisation. Orbitals of like energies are listed together. Atoms beyond Ne have that basis uncontracted, and SBKJC core potentials, after Huo and Kim (Chem. Phys. Lett. 319, 576). Ionisation from those cores is left out.", "on_G₀W₀'s_levels": "The same sum, on ωB97X-D3(BJ)'s orbitals in that basis, with their binding energies from PySCF's G₀W₀ (density-fitted, by analytic continuation), and with no level moved. Each estimates a band of the photoelectron spectrum, without spin–orbit coupling, though beyond about 20 eV a real band often breaks up into satellites. Levels that DFT puts deeper than 40 eV only keep DFT's energies, and are marked so. A level's make-up is Löwdin's, in the free atoms' orbitals.", "dipole_and_polarisability": "ωB97M-V without its VV10 term, in PySCF, with all electrons in x2c-TZVPPall and diffuse functions. The polarisability is the electronic part alone, from the dipole in small static fields."}, "checks_against_measurements": ["On 13 measured peak cross sections of main-group molecules (etchants, CO2 and halides of Si, Ga, Ge and Sn), BEB on Hartree–Fock's levels is off by a mean of 1.54 Å² (20.6%), and it misses the limits that were set beforehand (20% in values, 50% in their differences, and 85% of those with the right sign). Its mean signed error is -9.8%, and its largest is 3.71 Å². Its differences between related molecules are 38% off, and 10 of the 11 that are clearly not zero have the right sign. On those 13, BEB on G₀W₀'s levels is off by 22.7%, and misses the limits too. On 7 more (alcohols, oxides of nitrogen and C2H2), which are too few to judge, the two are off by 12.5% and 20.6%, or 16.1% and 19.5% with a rough value for SiMe4.", "The rates, and the cross sections away from the peak, aren't checked.", "On 240 measured photoelectron bands up to 20 eV, of 50 small closed-shell molecules with no metal (matched in order), G₀W₀ is off by a mean of 0.24 eV (1.6%) and at most 1.0 eV, which passes the limit of 3% that was set beforehand. On 58 measured first bands of closed shells, many with heavy atoms, G₀W₀ is off by a mean of 0.15 eV (1.3%) and at most 0.5 eV, which passes the limit of 3% that was set beforehand. Radicals' aren't checked.", "On 16 measured polarisabilities (of hydrides, halides, three metallocenes and OsO4), ωB97M-V is off by a mean of 0.31 Å³ (3.6%), which passes the limit of 6% that was set beforehand, as do its trends. It had no case like this one, so this counts as unchecked."], "vertical_ionisation_energy_eV": {"ωB97M-V": 9.3, "PBE0-D3(BJ)": 8.97, "r²SCAN-D4": 8.73, "B2GP-PLYP-D3(BJ)": 9.21}, "Hartree–Fock_orbitals_[binding_eV,kinetic_eV,electrons]": [[10.2, 27.8, 4, "moved to the ionisation energy"], [12.0, 23.2, 6], [13.5, 27.5, 6], [14.1, 30.7, 6], [14.6, 27.6, 2], [15.8, 24.6, 4], [16.5, 23.7, 6], [17.2, 19.0, 2], [22.8, 32.5, 6], [27.6, 34.4, 4], [27.7, 29.7, 2], [28.5, 17.3, 2], [305.5, 435.9, 12]], "BEB_cross_section_Å²": {"10 eV": 0.236, "12 eV": 0.95, "15 eV": 3.27, "20 eV": 8.74, "30 eV": 16.5, "50 eV": 22.7, "70 eV": 23.7, "100 eV": 22.8, "200 eV": 17.7, "500 eV": 10.2, "1000 eV": 6.11}, "its_peak": {"eV": 70, "Å²": 23.7}, "BEB_rate_coefficient_for_Maxwellian_electrons_m³_per_s": {"kT = 2 eV": {"value": 5.9e-16, "with_the_methods'_highest_and_lowest_ionisation_energies": [5.9e-16, 7.8e-16]}, "kT = 3 eV": {"value": 4.8e-15, "with_the_methods'_highest_and_lowest_ionisation_energies": [4.8e-15, 5.6e-15]}, "kT = 5 eV": {"value": 3.1e-14, "with_the_methods'_highest_and_lowest_ionisation_energies": [3.1e-14, 3.4e-14]}, "kT = 10 eV": {"value": 1.7e-13, "with_the_methods'_highest_and_lowest_ionisation_energies": [1.7e-13, 1.7e-13]}}, "on_G₀W₀'s_levels": {"G₀W₀_levels_[binding_eV,kinetic_eV,electrons,make-up]": [[9.7, 28.6, 4, "59% C 2p"], [11.2, 23.7, 6, "71% Cl 3p"], [12.8, 28.0, 6, "51% C 2p, 45% H 1s"], [13.2, 31.1, 6, "70% C 2p, 22% H 1s"], [13.7, 28.7, 2, "61% C 2p, 22% H 1s"], [14.8, 25.0, 4, "67% C 2p, 26% H 1s"], [15.4, 24.1, 6, "65% C 2p, 30% H 1s"], [15.9, 19.3, 2, "51% C 2p, 21% Sn 5s"], [20.3, 33.2, 6, "38% C 2s, 36% H 1s"], [23.9, 29.7, 2, "46% C 2s, 24% Cl 3s"], [24.0, 35.3, 4, "60% C 2s, 28% H 1s"], [24.1, 17.7, 2, "63% Cl 3s"], [279.5, 435.5, 12, "99% C 1s", "DFT's"]], "BEB_cross_section_Å²": {"10 eV": 0.0836, "12 eV": 0.974, "15 eV": 3.91, "20 eV": 10.2, "30 eV": 18.8, "50 eV": 25.2, "70 eV": 26.2, "100 eV": 25.0, "200 eV": 19.2, "500 eV": 11.0, "1000 eV": 6.58}, "its_peak": {"eV": 68, "Å²": 26.2}, "BEB_rate_coefficient_for_Maxwellian_electrons_m³_per_s": {"kT = 2 eV": 6.2e-16, "kT = 3 eV": 5.3e-15, "kT = 5 eV": 3.6e-14, "kT = 10 eV": 1.9e-13}, "agreement": "Its first level, at 9.71 eV, is 4% above ωB97M-V's vertical ionisation energy without its spin–orbit shift. Its peak is 10% above that on Hartree–Fock's levels, and its rate at kT = 3 eV is 12% above theirs."}, "in_ωB97M-V": {"dipole_moment_D": 3.28, "mean_polarisability_Å³": 19.2}, "atoms_in_ωB97X-D3(BJ)_Å": "Sn 0.000 0.000 0.000; C 2.144 -0.445 -2.129; C 1.695 -1.022 -0.784; H 1.356 -0.540 -2.894; H 3.040 -0.959 -2.515; H 2.387 0.626 -2.041; H 1.444 -2.093 -0.873; H 2.498 -0.948 -0.035; C 0.660 -0.419 2.954; C -0.521 -0.555 1.988; H 1.497 -1.076 2.665; H 0.376 -0.685 3.985; H 1.044 0.613 2.968; H -1.361 0.084 2.301; H -0.902 -1.590 1.967; C -2.758 1.041 -0.794; C -1.653 0.130 -1.336; H -3.167 0.660 0.156; H -3.599 1.127 -1.502; H -2.377 2.056 -0.603; H -2.030 -0.890 -1.519; H -1.270 0.503 -2.299; Cl 0.734 2.229 0.208", "run_times": ["ωB97X-D3(BJ) relaxations of a neutral species, with its vibrations, and its single points in four functionals and with spin–orbit coupling, and its ions at that structure, its Hartree–Fock orbitals and its dipole in small fields, in PySCF (23 atoms): 1,497 s on 8 vCPUs (AMD EPYC).", "ωB97X-D3(BJ) single points of a neutral and its cation, with the neutral's Hartree–Fock orbitals and G0W0 levels, in PySCF (23 atoms): 200 s on 8 vCPUs (Intel Xeon)."]}